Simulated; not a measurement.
{"formula": "Na2AcPuO6", "space_group": "P2_1/c", "property": "orbital make-up of the electronic states", "method": {"name": "r²SCAN+U (U = 1 eV on Pu), with Löwdin's projections of the states", "program": "dft", "known_error": "We haven't tested it with a U on an f shell, and without a U another choice of orbitals often changes a share by 10 to 60% of itself, and typically moves a centre by 0.1 eV, or by 0.3 for an early metal's d and 0.7 for a metal's p."}, "notes": ["The DFT code projects the states on free atoms' orbitals, made orthogonal by Löwdin's method, and our own script averages over energy, so counts and shares are approximate.", "A shell's centre is the mean energy of the middle 80% of its filled states, over all its element's atoms, and its marks are the means around their 10% and 90% points. Its count includes its share of the bonds, so a formally empty shell has one too.", "What a shell has below the lowest energy that is counted, as in the 2s bands of N, O and F, is left out, so its count can be short.", "Energies are from the valence-band top, and states are counted down to −12 eV. A shell may have gaps between its marks, so its centre is a mean and needn't be a level. Weight in a distant band can pull a mark far out, and the centre too.", "The U lowers the filled states of the shell that it acts on and raises the empty ones, so these figures depend on its size.", "In reality the 5f states of Pu are much changed by spin–orbit coupling and by correlation, which are left out, so their figures are only a rough guide.", "The shares of the highest filled and the lowest empty state are means over any states that are degenerate with them. Those within 0.3 eV can differ, since a flatter band nearby can outweigh that state.", "The rest of the states lies in shells that aren't named, such as most elements' outer s, or in no orbital, as between the atoms. Most metals' empty p shells aren't projected on, so their neighbours' counts and shares take in part of that weight.", "The d shells of Ac and Pu are wide enough to take in part of the neighbours' states, so their weight in the filled states can be too high.", "The f shell of Ac is empty in the free atom, so its count is mixed in from other states, and its weight in the filled states depends much on the projection.", "The remaining notes are on the crystal's structure and ground state.", "With spin–orbit coupling a gap in r²SCAN+U is usually too narrow, so it needn't be nearer the real one than the gap without.", "r²SCAN+U can choose the wrong magnetic order, or give one to a crystal that really has none."], "caution": "The crystal's structure or ground state is in some doubt; see the notes after the results.", "structure": {"cell": {"a": 5.8, "b": 6.099, "c": 10.2, "beta": 124.34}, "sites": [["Na", "4e", 0.2308, 0.039, 0.7327], ["Ac", "2a", 0, 0, 0], ["Pu", "2d", 0.5, 0, 0.5], ["O", "4e", 0.166, 0.1584, 0.4584], ["O", "4e", 0.2661, 0.7257, 0.4172], ["O", "4e", 0.3948, 0.0797, 0.2805]], "relaxed_in": "r²SCAN+U (U = 1 eV on Pu)", "starting_structure": "a calculated one from the Alexandria database"}, "values": {"filled_shells": {"Ac 6d": {"electrons_per_atom": 1.0, "centre_eV": -2.28, "lower_mark_eV": -3.5, "upper_mark_eV": -0.5}, "Ac 5f": {"electrons_per_atom": 0.5, "centre_eV": -1.64, "lower_mark_eV": -4.0, "upper_mark_eV": -0.3}, "Pu 6d": {"electrons_per_atom": 1.7, "centre_eV": -2.98, "lower_mark_eV": -3.5, "upper_mark_eV": -2.3}, "Pu 5f": {"electrons_per_atom": 4.7, "centre_eV": -1.68, "lower_mark_eV": -2.7, "upper_mark_eV": -0.6}, "O 2p": {"electrons_per_atom": 4.6, "centre_eV": -1.71, "lower_mark_eV": -3.2, "upper_mark_eV": -0.3}}, "shares_within_0.3_eV_of_the_valence_band_top_percent": {"O 2p": 84, "Pu 5f": 6, "Ac 5f": 1, "Ac 6d": 1, "the rest": 7}, "shares_within_0.3_eV_of_the_conduction_band_bottom_percent": {"Pu 5f": 77, "O 2p": 18, "Ac 6d": 2, "Ac 5f": 1, "the rest": 3}, "shares_of_the_highest_filled_state_percent": {"O 2p": 80, "Pu 5f": 8, "Ac 5f": 3, "the rest": 9}, "shares_of_the_lowest_empty_state_percent": {"Pu 5f": 79, "O 2p": 13, "Ac 6d": 5, "the rest": 2}}, "ground_state": {"method": "r²SCAN+U", "program": "dft", "energy_above_hull_meV_per_atom": 51, "magnetic_order": "antiferromagnetic"}, "notes_on_the_results": {"notes": ["The remaining notes are on the crystal's structure and ground state.", "The ground state's moments on plutonium are the spins alone, without the orbital moments that spin–orbit coupling brings. The real moments on plutonium, and their order, may be quite different, or they may vanish.", "The electrons with a U may settle in several states, and this is the lowest that a search found in this cell.", "The ground state's band edges weren't searched for again with spin–orbit coupling, so its gap with that may be too wide."]}, "run_times": {"this_property": ["r²SCAN+U single point with density of states (40 atoms, 36 k-points, 324-point k-mesh for the density of states, spin-polarised): 2.5 min on 16 vCPUs (AMD EPYC)."]}}